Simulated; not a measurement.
{"material": "amorphous La₆₁Si₃₉ oxide", "nominal_atomic_percent": {"La": 22.63, "O": 62.89, "Si": 14.47}, "how_its_cells_were_made": "The learned potential PET-MAD-S 1.6 cooled 6 melts of about 97 atoms (starting temperature 3800 to 4200 K) at 84 to 92 K/ps, with its pressure corrected to DFT's, to 45% of their starting temperature, and then to 300 K in a few ps. VASP, in r²SCAN+rVV10 without spin, then relaxed each glass's atoms and volume at 0 K. Springs kept the hot anions from pairing. So fast a quench leaves more disorder than a real glass has, and the composition may really crystallise or unmix.", "cell": "Number 6 of 6. One cell's values scatter about the glass's.", "atoms_in_the_cell": {"La": 22, "O": 61, "Si": 14}, "structure": {"method": "A learned potential's quench, last relaxed in r²SCAN+rVV10 by our DFT code.", "cubic_cell_side_angstrom": 11.202, "positions_angstrom": {"La": [[0.81, 3.87, 6.89], [3.71, 3.46, 1.77], [8.92, 10.64, 3.55], [8.62, 7.87, 9.03], [1.28, 6.58, 9.2], [3.69, 5.94, 5.48], [11.15, 7.19, 5.21], [3.6, 8.66, 10.9], [6.47, 10.48, 10.45], [0.37, 9.0, 1.27], [5.19, 10.77, 3.4], [4.24, 3.25, 9.09], [6.58, 3.46, 3.97], [3.74, 9.62, 7.15], [9.86, 4.86, 1.85], [6.4, 5.69, 0.11], [0.38, 10.3, 9.02], [7.58, 4.71, 7.22], [7.03, 0.59, 6.49], [0.86, 2.82, 10.55], [6.8, 7.82, 5.43], [1.15, 0.69, 4.02]], "O": [[2.11, 8.83, 8.92], [3.07, 10.36, 4.5], [2.81, 1.02, 2.26], [3.57, 3.65, 4.24], [0.64, 9.51, 3.89], [8.42, 1.11, 1.28], [5.47, 5.15, 2.49], [10.58, 0.64, 10.78], [4.84, 9.89, 9.19], [6.64, 2.55, 8.2], [2.38, 1.87, 5.83], [2.31, 7.86, 4.97], [8.26, 5.54, 9.69], [10.94, 2.37, 4.95], [1.6, 10.81, 6.88], [8.2, 6.82, 7.01], [0.44, 6.53, 2.64], [8.95, 2.99, 9.54], [8.03, 6.64, 1.8], [1.99, 10.61, 0.1], [2.64, 8.87, 2.34], [7.1, 0.66, 4.14], [5.14, 1.98, 5.45], [5.65, 9.98, 5.64], [10.58, 4.83, 10.75], [10.62, 2.65, 1.27], [3.69, 6.73, 9.41], [3.55, 3.86, 6.79], [9.42, 11.06, 5.9], [10.75, 8.41, 10.17], [1.4, 6.06, 6.69], [4.73, 4.17, 11.11], [9.12, 8.65, 5.05], [7.06, 9.16, 2.73], [7.89, 9.49, 7.29], [1.91, 4.27, 9.12], [10.26, 4.8, 8.18], [7.78, 3.78, 1.01], [4.86, 7.37, 7.09], [10.73, 0.2, 2.19], [1.76, 7.02, 0.42], [7.73, 8.73, 0.15], [9.5, 8.79, 2.12], [1.11, 1.76, 8.25], [5.96, 2.08, 2.0], [4.53, 10.86, 0.77], [1.53, 4.48, 1.3], [10.47, 8.85, 7.3], [3.69, 0.97, 7.89], [8.4, 2.92, 5.83], [3.1, 6.03, 2.6], [6.21, 7.51, 9.48], [5.58, 5.18, 8.49], [6.73, 1.89, 10.69], [3.07, 1.85, 11.05], [8.0, 0.47, 8.96], [6.21, 5.26, 5.4], [10.27, 4.86, 5.2], [4.92, 7.4, 3.92], [8.92, 3.45, 3.43], [4.99, 7.37, 1.17]], "Si": [[4.68, 6.6, 2.54], [10.09, 1.15, 1.03], [2.25, 9.08, 3.89], [3.77, 2.79, 5.59], [7.67, 2.0, 9.31], [8.01, 8.27, 1.69], [9.28, 9.54, 6.44], [1.7, 6.04, 1.72], [9.52, 4.56, 9.59], [5.09, 6.73, 8.6], [7.22, 2.28, 1.02], [2.21, 1.03, 7.3], [9.66, 3.36, 4.87], [3.08, 0.45, 0.73]]}}, "density": {"method": "The volume that VASP's r²SCAN+rVV10 gave after the learned potential's quench.", "known_error": "It was 4% from the measured density (root mean square) in 45 oxide glasses and dense films.", "g_per_cm3": 5.23}, "thermal_conductivity": {"method": "Calculated by the harmonic theory of Allen and Feldman, in r²SCAN+rVV10 without spin, by our plane-wave PAW DFT code. That relaxed the cell's atoms again at its volume, to 0.003 eV/Å, and found its force constants by perturbation theory, at 500 eV and Γ. They were interpolated to 4×4×4 wavevectors, with the long-ranged forces of the Born charges. A mode's diffusivity sums its couplings to the others by the heat flux, and we gave that sum's delta function a Gaussian's standard deviation of 1 meV, which is four spacings of the lower half of the modes. The modes have Bose–Einstein statistics, and the structure is frozen at every temperature. Anharmonicity, the long free paths of sound waves, any electrons' heat and a film's interfaces are left out.", "known_error": "It usually reads low, and it failed its check on films. For about 55 bulk oxide glasses at room temperature, it gave a median 0.8 of the measured value, and 0.65 to 1.1 for eight in ten. About a quarter of those were measured as diffusivities, which we multiplied by our own heat capacities. For 19 oxide and nitride films the median was 0.8 too, but that range was 0.5 to 1.6, and it predicted the changes between one laboratory's films no better than assuming none. In–Zn and In–Ga–Zn oxides read 0.45 to 0.75, and no oxide of Hf or Zr could be checked. Other temperatures are nearly unchecked, and the cold values can be much lower still, as Si₃N₄'s was at 100 K.", "at_300_k_w_per_m_k": 0.632, "along_x_y_and_z_at_300_k_w_per_m_k": [0.611, 0.661, 0.624], "by_temperature_w_per_m_k": {"100 K": 0.36, "150 K": 0.471, "200 K": 0.546, "250 K": 0.596, "300 K": 0.632, "400 K": 0.678, "500 K": 0.705, "600 K": 0.721}}, "dielectric_response": {"method": "Perturbation theory in r²SCAN+rVV10 by our DFT code, on a shifted 2×2×2 mesh, with the ions' part from the harmonic modes at Γ. One soft mode can dominate that part in a cell.", "known_error": "These weren't themselves checked against measurements. In 356 oxide cells both constants were a median 2% above those of a method in VASP, whose static constant erred by about 25% against measured oxides. That one was 1.6 to 1.8 times too high for five of nine films with much La or Zr, and only 0.4 to 0.6 of the four highest measured constants, those of Nb₂O₅, SrTa₂O₆, LaLuO₃ and a bismuth borate.", "electronic_dielectric_constant": 3.56, "static_dielectric_constant": 16.4, "mean_born_charges_e": {"La": 4.03, "O": -2.18, "Si": 3.16}}, "run_times": ["r²SCAN+rVV10 relaxation, perturbation theory with a field and Allen–Feldman sums in our DFT code (97 atoms): 514 s on 16 vCPUs (AMD EPYC)."]}